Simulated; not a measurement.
{"material": "Al₀.₁₂₅Ga₀.₈₇₅N/In₀.₀₆₂₅Al₀.₈₁₂₅Ga₀.₁₂₅N on GaN(0001)", "family": "junctions of wurtzite nitrides and oxides", "design": {"substrate": "GaN", "face": "0001", "first": "Al0.125Ga0.875N", "second": "In0.0625Al0.8125Ga0.125N"}, "junction": "Al₀.₁₂₅Ga₀.₈₇₅N/In₀.₀₆₂₅Al₀.₈₁₂₅Ga₀.₁₂₅N on GaN(0001)", "substrate": "GaN", "face": "0001", "method": "VASP. Each layer is strained to the substrate's lattice and relaxed in r²SCAN+rVV10. Its band edges are HSE06's, plus the shift that spin–orbit coupling gives the valence edge in r²SCAN. A superlattice of the two, relaxed in r²SCAN, lines them up. An alloy's conduction edge is the centre of its lowest unfolded valley.", "check_against_measurements": {"summary": "Against ten measured wurtzite junctions, all with GaN or ZnO as one side, changes in the barrier for holes were worse than predicting none. That comes from ScAlN on GaN, which missed a second-hand value (Jin et al., 2020, as quoted by Lonergan et al., 2026) by 0.79 eV. Our DFT code gives the same barrier within 0.01, and the cause is unchecked. Scandium was left out of these rules after that was seen. The other nine missed by 0.07 on average, where their measured barriers average only 0.11 and none is over 0.25, so they miss the bar too. Of four barriers for electrons, two came out at about half the measured value, and one at over twice it. Larger barriers are unchecked, and the gaps weren't scored.", "properties": {"barrier for electrons": {"bar": "missed, with only four measured junctions against the six needed, which were 0.18 eV off on barriers that average 0.33", "least_change_taken_as_resolved": "0.35 eV"}, "barrier for holes": {"bar": "missed, with an error in a change of 0.25 eV, or 0.09 without one junction with scandium, where predicting no change has 0.17 and the bar is half of that", "least_change_taken_as_resolved": "0.35 eV"}}, "failed": {"barrier for holes, counting one junction with scandium, which was then left out of the family": "an error in a change of 0.25 eV, against a bar of 0.09 and 0.17 for predicting no change"}}, "limits": "The atoms are at rest and the interfaces abrupt. Each layer is taken as coherent and uniform, whether or not it could be grown so. This method's gaps are mostly too small, by up to about 0.3 eV in cubic III–V compounds, 0.5 in cubic II–VI ones and 0.9 in ZnO, so it can close a narrow gap that is really open. On this polar face the layers' polarisation gives them fields. The barriers are the steps at the interfaces, without those. An alloy's small cell can split its top valence bands without any strain, which lifts its valence edge. The small cell also mixes the valleys, so the conduction edge can lie 0.3 eV above the cell's lowest level, and is then uncertain by about 0.1. The line-up is the mean over two cuts of the alloy's cell, of which the first is shown.", "definition": "A barrier is the step in energy that a carrier meets in passing from the first layer into the second, as the mean of the superlattice's two interfaces. For electrons it is the second layer's conduction edge less the first's, and for holes the first layer's valence edge less the second's.", "barriers_eV": {"HSE06": {"electrons": 0.647, "holes": 0.347}, "HSE06 with spin–orbit coupling": {"electrons": 0.647, "holes": 0.348}}, "alignment_as_calculated": "of type I, with both carriers in the first layer, though its smaller barrier is near enough to zero for the method's error to change the type", "fields_along_0001_in_the_superlattices_layers_MV_per_cm": [-3.0, 3.4], "first_layer": {"material": "Al0.125Ga0.875N", "cell": "one special quasirandom structure of 32 atoms", "unstrained_a_by_Vegards_law_A": 3.172, "mean_strain_in_plane_percent": 0.32, "strain_along_growth_axis_percent": -0.09, "mean_tensile_stress_in_plane_GPa": 1.6, "mean_bond_lengths_A": {"Al–N": 1.899, "Ga–N": 1.949}, "band_gap_eV": {"HSE06": 3.467, "HSE06 with spin–orbit coupling": 3.466}, "HSE06_valleys_above_conduction_edge_eV": {"Γ": [0.0], "U": [2.03, 2.03, 2.03], "K": [2.87], "M": [2.89, 2.9, 2.89]}, "r2SCAN_splitting_of_top_two_valence_bands_by_strain_and_the_cells_low_symmetry_eV": 0.006, "structure_before_relaxing": {"cell_A": [[6.364, 0.0, 0.0], [-3.182, 5.511, 0.0], [0.0, 0.0, 10.291]], "symbols": ["Al", "N", "Ga", "N", "Ga", "N", "Ga", "N", "Ga", "N", "Al", "N", "Ga", "N", "Ga", "N", "Ga", "N", "Ga", "N", "Ga", "N", "Ga", "N", "Ga", "N", "Ga", "N", "Ga", "N", "Ga", "N"], "positions_A": [[0.0, 1.837, 1.286], [0.0, 1.837, 3.216], [1.591, 0.919, 3.859], [1.591, 0.919, 0.643], [0.0, 1.837, 6.432], [0.0, 1.837, 8.361], [1.591, 0.919, 9.004], [1.591, 0.919, 5.788], [-1.591, 4.593, 1.286], [-1.591, 4.593, 3.216], [0.0, 3.674, 3.859], [0.0, 3.674, 0.643], [-1.591, 4.593, 6.432], [-1.591, 4.593, 8.361], [0.0, 3.674, 9.004], [0.0, 3.674, 5.788], [3.182, 1.837, 1.286], [3.182, 1.837, 3.216], [4.773, 0.919, 3.859], [4.773, 0.919, 0.643], [3.182, 1.837, 6.432], [3.182, 1.837, 8.361], [4.773, 0.919, 9.004], [4.773, 0.919, 5.788], [1.591, 4.593, 1.286], [1.591, 4.593, 3.216], [3.182, 3.674, 3.859], [3.182, 3.674, 0.643], [1.591, 4.593, 6.432], [1.591, 4.593, 8.361], [3.182, 3.674, 9.004], [3.182, 3.674, 5.788]]}, "structure_after_relaxing": {"cell_A": [[6.364, 0.0, 0.0], [-3.182, 5.511, 0.0], [0.0, 0.0, 10.3]], "symbols": ["Al", "N", "Ga", "N", "Ga", "N", "Ga", "N", "Ga", "N", "Al", "N", "Ga", "N", "Ga", "N", "Ga", "N", "Ga", "N", "Ga", "N", "Ga", "N", "Ga", "N", "Ga", "N", "Ga", "N", "Ga", "N"], "positions_A": [[0.0, 1.84, 1.289], [-0.0, 1.879, 3.19], [1.584, 0.922, 3.846], [1.553, 0.937, 0.676], [0.0, 1.844, 6.422], [-0.0, 1.839, 8.37], [1.587, 0.919, 9.016], [1.589, 0.919, 5.796], [-1.587, 4.592, 1.289], [-1.556, 4.574, 3.244], [-0.0, 3.668, 3.84], [0.0, 3.633, 0.67], [-1.582, 4.589, 6.421], [-1.586, 4.593, 8.376], [-0.0, 3.671, 9.018], [-0.0, 3.671, 5.739], [3.182, 1.836, 1.28], [3.182, 1.838, 3.225], [4.78, 0.922, 3.846], [4.811, 0.937, 0.676], [3.182, 1.835, 6.431], [3.182, 1.834, 8.385], [4.777, 0.919, 9.016], [4.775, 0.919, 5.796], [1.587, 4.592, 1.289], [1.556, 4.574, 3.244], [3.182, 3.676, 3.855], [3.182, 3.677, 0.654], [1.582, 4.589, 6.421], [1.586, 4.593, 8.376], [3.182, 3.676, 9.005], [3.182, 3.674, 5.805]]}}, "second_layer": {"material": "In0.0625Al0.8125Ga0.125N", "cell": "one special quasirandom structure of 32 atoms", "unstrained_a_by_Vegards_law_A": 3.139, "mean_strain_in_plane_percent": 1.37, "strain_along_growth_axis_percent": -0.63, "mean_tensile_stress_in_plane_GPa": 6.2, "mean_bond_lengths_A": {"Al–N": 1.909, "Ga–N": 1.961, "In–N": 2.098}, "band_gap_eV": {"HSE06": 4.461, "HSE06 with spin–orbit coupling": 4.462}, "HSE06_valleys_above_conduction_edge_eV": {"Γ": [0.0], "U": [1.42, 1.41, 1.44], "K": [1.79], "M": [2.07, 2.07, 2.09]}, "r2SCAN_splitting_of_top_two_valence_bands_by_strain_and_the_cells_low_symmetry_eV": 0.163, "structure_before_relaxing": {"cell_A": [[6.364, 0.0, 0.0], [-3.182, 5.511, 0.0], [0.0, 0.0, 10.004]], "symbols": ["Al", "N", "In", "N", "Al", "N", "Al", "N", "Al", "N", "Al", "N", "Al", "N", "Al", "N", "Al", "N", "Al", "N", "Ga", "N", "Al", "N", "Al", "N", "Al", "N", "Al", "N", "Ga", "N"], "positions_A": [[0.0, 1.837, 1.25], [0.0, 1.837, 3.126], [1.591, 0.919, 3.752], [1.591, 0.919, 0.625], [0.0, 1.837, 6.252], [0.0, 1.837, 8.128], [1.591, 0.919, 8.754], [1.591, 0.919, 5.627], [-1.591, 4.593, 1.25], [-1.591, 4.593, 3.126], [0.0, 3.674, 3.752], [0.0, 3.674, 0.625], [-1.591, 4.593, 6.252], [-1.591, 4.593, 8.128], [0.0, 3.674, 8.754], [0.0, 3.674, 5.627], [3.182, 1.837, 1.25], [3.182, 1.837, 3.126], [4.773, 0.919, 3.752], [4.773, 0.919, 0.625], [3.182, 1.837, 6.252], [3.182, 1.837, 8.128], [4.773, 0.919, 8.754], [4.773, 0.919, 5.627], [1.591, 4.593, 1.25], [1.591, 4.593, 3.126], [3.182, 3.674, 3.752], [3.182, 3.674, 0.625], [1.591, 4.593, 6.252], [1.591, 4.593, 8.128], [3.182, 3.674, 8.754], [3.182, 3.674, 5.627]]}, "structure_after_relaxing": {"cell_A": [[6.364, 0.0, 0.0], [-3.182, 5.511, 0.0], [0.0, 0.0, 10.023]], "symbols": ["Al", "N", "In", "N", "Al", "N", "Al", "N", "Al", "N", "Al", "N", "Al", "N", "Al", "N", "Al", "N", "Al", "N", "Ga", "N", "Al", "N", "Al", "N", "Al", "N", "Al", "N", "Ga", "N"], "positions_A": [[-0.018, 1.85, 1.187], [-0.127, 1.915, 3.069], [1.587, 0.921, 3.732], [1.589, 0.916, 0.658], [-0.017, 1.848, 6.295], [-0.015, 1.843, 8.2], [1.583, 0.913, 8.753], [1.553, 0.9, 5.855], [-1.583, 4.572, 1.2], [-1.584, 4.447, 3.08], [-0.012, 3.665, 3.727], [0.014, 3.682, 0.623], [-1.588, 4.574, 6.285], [-1.558, 4.598, 8.181], [0.006, 3.678, 8.752], [-0.005, 3.668, 5.656], [3.202, 1.841, 1.197], [3.311, 1.908, 3.084], [4.779, 0.932, 3.715], [4.776, 0.901, 0.632], [3.204, 1.846, 6.284], [3.19, 1.802, 8.236], [4.776, 0.906, 8.763], [4.815, 0.906, 5.633], [1.584, 4.594, 1.241], [1.587, 4.593, 3.161], [3.196, 3.671, 3.712], [3.17, 3.683, 0.689], [1.589, 4.595, 6.218], [1.552, 4.615, 8.126], [3.168, 3.686, 8.765], [3.189, 3.714, 5.638]]}}, "superlattice_before_relaxing": {"cell_A": [[6.364, 0.0, 0.0], [-3.182, 5.511, 0.0], [0.0, 0.0, 30.485]], "symbols": ["Al", "N", "Ga", "N", "Ga", "N", "Ga", "N", "Ga", "N", "Al", "N", "Ga", "N", "Ga", "N", "Ga", "N", "Ga", "N", "Ga", "N", "Ga", "N", "Ga", "N", "Ga", "N", "Ga", "N", "Ga", "N", "Al", "N", "Ga", "N", "Ga", "N", "Al", "N", "Ga", "N", "Ga", "N", "Ga", "N", "Ga", "N", "Al", "N", "In", "N", "Al", "N", "Al", "N", "Al", "N", "Al", "N", "Al", "N", "Al", "N", "Al", "N", "Al", "N", "Ga", "N", "Al", "N", "Al", "N", "Al", "N", "Al", "N", "Ga", "N", "Al", "N", "In", "N", "Al", "N", "Al", "N", "Al", "N", "Al", "N", "Al", "N", "Al", "N"], "positions_A": [[0.0, 1.84, 1.289], [0.0, 1.879, 3.19], [1.584, 0.922, 3.846], [1.553, 0.937, 0.676], [0.0, 1.844, 6.422], [0.0, 1.839, 8.37], [1.587, 0.919, 9.016], [1.589, 0.919, 5.796], [-1.587, 4.592, 1.289], [-1.556, 4.574, 3.244], [0.0, 3.668, 3.84], [0.0, 3.633, 0.67], [-1.582, 4.589, 6.421], [-1.586, 4.593, 8.376], [0.0, 3.671, 9.018], [0.0, 3.671, 5.739], [3.182, 1.836, 1.28], [3.182, 1.838, 3.225], [4.78, 0.922, 3.846], [4.811, 0.937, 0.676], [3.182, 1.835, 6.431], [3.182, 1.834, 8.385], [4.777, 0.919, 9.016], [4.775, 0.919, 5.796], [1.587, 4.592, 1.289], [1.556, 4.574, 3.244], [3.182, 3.676, 3.855], [3.182, 3.677, 0.654], [1.582, 4.589, 6.421], [1.586, 4.593, 8.376], [3.182, 3.676, 9.005], [3.182, 3.674, 5.805], [0.0, 1.84, 11.589], [0.0, 1.879, 13.49], [1.584, 0.922, 14.146], [1.553, 0.937, 10.976], [-1.587, 4.592, 11.59], [-1.556, 4.574, 13.545], [0.0, 3.668, 14.14], [0.0, 3.633, 10.97], [3.182, 1.836, 11.58], [3.182, 1.838, 13.525], [4.78, 0.922, 14.146], [4.811, 0.937, 10.976], [1.587, 4.592, 11.59], [1.556, 4.574, 13.545], [3.182, 3.676, 14.155], [3.182, 3.677, 10.955], [-0.018, 1.85, 16.637], [-0.127, 1.915, 18.519], [1.587, 0.921, 19.182], [1.589, 0.916, 16.108], [-0.017, 1.848, 21.745], [-0.015, 1.843, 23.651], [1.583, 0.913, 24.204], [1.553, 0.9, 21.305], [-1.583, 4.572, 16.65], [-1.584, 4.447, 18.531], [-0.012, 3.665, 19.177], [0.014, 3.682, 16.073], [-1.588, 4.574, 21.735], [-1.558, 4.598, 23.631], [0.006, 3.678, 24.202], [-0.005, 3.668, 21.107], [3.202, 1.841, 16.647], [3.311, 1.908, 18.535], [4.779, 0.932, 19.165], [4.776, 0.901, 16.083], [3.204, 1.846, 21.735], [3.19, 1.802, 23.686], [4.776, 0.906, 24.213], [4.815, 0.906, 21.083], [1.584, 4.594, 16.691], [1.587, 4.593, 18.611], [3.196, 3.671, 19.163], [3.17, 3.683, 16.139], [1.589, 4.595, 21.668], [1.552, 4.615, 23.576], [3.168, 3.686, 24.215], [3.189, 3.714, 21.088], [-0.018, 1.85, 26.66], [-0.127, 1.915, 28.542], [1.587, 0.921, 29.205], [1.589, 0.916, 26.131], [-1.583, 4.572, 26.673], [-1.584, 4.447, 28.554], [-0.012, 3.665, 29.2], [0.014, 3.682, 26.096], [3.202, 1.841, 26.67], [3.311, 1.908, 28.557], [4.779, 0.932, 29.188], [4.776, 0.901, 26.105], [1.584, 4.594, 26.714], [1.587, 4.593, 28.634], [3.196, 3.671, 29.186], [3.17, 3.683, 26.162]]}, "superlattice_after_relaxing": {"cell_A": [[6.364, 0.0, 0.0], [-3.182, 5.511, 0.0], [0.0, 0.0, 30.485]], "symbols": ["Al", "N", "Ga", "N", "Ga", "N", "Ga", "N", "Ga", "N", "Al", "N", "Ga", "N", "Ga", "N", "Ga", "N", "Ga", "N", "Ga", "N", "Ga", "N", "Ga", "N", "Ga", "N", "Ga", "N", "Ga", "N", "Al", "N", "Ga", "N", "Ga", "N", "Al", "N", "Ga", "N", "Ga", "N", "Ga", "N", "Ga", "N", "Al", "N", "In", "N", "Al", "N", "Al", "N", "Al", "N", "Al", "N", "Al", "N", "Al", "N", "Al", "N", "Al", "N", "Ga", "N", "Al", "N", "Al", "N", "Al", "N", "Al", "N", "Ga", "N", "Al", "N", "In", "N", "Al", "N", "Al", "N", "Al", "N", "Al", "N", "Al", "N", "Al", "N"], "positions_A": [[-0.018, 1.849, 1.314], [-0.018, 1.888, 3.214], [1.581, 0.924, 3.827], [1.555, 0.934, 0.856], [0.001, 1.844, 6.421], [0.0, 1.841, 8.378], [1.586, 0.921, 9.019], [1.588, 0.921, 5.794], [-1.586, 4.562, 1.312], [-1.559, 4.56, 3.268], [0.0, 3.671, 3.854], [-0.001, 3.624, 0.621], [-1.583, 4.594, 6.42], [-1.586, 4.596, 8.384], [-0.002, 3.672, 9.021], [0.003, 3.675, 5.754], [3.206, 1.846, 1.303], [3.193, 1.846, 3.249], [4.777, 0.916, 3.857], [4.815, 0.939, 0.629], [3.179, 1.835, 6.432], [3.181, 1.835, 8.395], [4.778, 0.923, 9.02], [4.774, 0.917, 5.812], [1.59, 4.588, 1.254], [1.553, 4.572, 3.233], [3.175, 3.68, 3.868], [3.187, 3.671, 0.602], [1.582, 4.591, 6.434], [1.586, 4.595, 8.394], [3.184, 3.677, 9.006], [3.178, 3.677, 5.822], [0.001, 1.842, 11.593], [0.002, 1.88, 13.5], [1.584, 0.924, 14.163], [1.552, 0.939, 10.986], [-1.587, 4.596, 11.593], [-1.556, 4.578, 13.556], [0.004, 3.673, 14.135], [-0.003, 3.633, 10.98], [3.18, 1.837, 11.582], [3.179, 1.838, 13.534], [4.779, 0.917, 14.138], [4.811, 0.941, 10.986], [1.587, 4.594, 11.582], [1.555, 4.575, 13.537], [3.176, 3.681, 14.146], [3.184, 3.678, 10.963], [-0.02, 1.859, 16.643], [-0.127, 1.919, 18.515], [1.587, 0.918, 19.174], [1.591, 0.922, 16.141], [-0.017, 1.848, 21.738], [-0.014, 1.842, 23.638], [1.583, 0.912, 24.201], [1.553, 0.9, 21.292], [-1.583, 4.566, 16.639], [-1.584, 4.444, 18.515], [-0.01, 3.668, 19.172], [0.009, 3.677, 16.035], [-1.588, 4.575, 21.731], [-1.558, 4.597, 23.62], [0.006, 3.677, 24.199], [-0.004, 3.67, 21.095], [3.205, 1.852, 16.655], [3.311, 1.912, 18.531], [4.779, 0.932, 19.159], [4.776, 0.912, 16.094], [3.204, 1.847, 21.729], [3.19, 1.801, 23.675], [4.777, 0.906, 24.208], [4.815, 0.904, 21.072], [1.585, 4.59, 16.666], [1.587, 4.592, 18.587], [3.196, 3.674, 19.16], [3.174, 3.68, 16.101], [1.589, 4.595, 21.666], [1.552, 4.614, 23.567], [3.169, 3.685, 24.215], [3.188, 3.716, 21.078], [-0.017, 1.845, 26.658], [-0.125, 1.907, 28.534], [1.588, 0.918, 29.222], [1.59, 0.913, 26.12], [-1.582, 4.572, 26.673], [-1.583, 4.448, 28.549], [-0.009, 3.659, 29.19], [0.014, 3.679, 26.088], [3.202, 1.835, 26.669], [3.31, 1.899, 28.549], [4.78, 0.93, 29.191], [4.776, 0.899, 26.094], [1.584, 4.594, 26.711], [1.587, 4.592, 28.625], [3.196, 3.665, 29.174], [3.171, 3.68, 26.156]]}, "run_times": ["r²SCAN+rVV10 relaxation of a strained layer in VASP, 2 runs (32 atoms): 1,087 to 1,412 s each on 16 vCPUs (AMD EPYC).", "r²SCAN and HSE06 levels of a strained layer in VASP, 2 runs (32 atoms): 1,267 to 2,691 s each on 16 vCPUs (Intel Xeon).", "r²SCAN levels of a strained layer, without and with spin–orbit coupling, in VASP, 2 runs (32 atoms): 357 to 847 s each on 16 vCPUs (AMD EPYC, Intel Xeon).", "r²SCAN relaxation of the superlattice in VASP, 2 runs (96 atoms): 2,049 to 2,465 s each on 60 vCPUs (AMD EPYC)."]}